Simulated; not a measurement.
{"formula": "BaAg4Se3", "space_group": "Cmcm", "property": "infrared spectrum", "method": {"name": "r²SCAN, from the harmonic vibrations at Γ and the Born charges", "program": "dft", "known_error": "In our tests of r²SCAN on 200 measured infrared and Raman lines of 41 crystals, half of the frequencies were within 1.6% and nine in ten within 7%, soft ones worst, but no intensity was compared with a measurement."}, "notes": ["By symmetry, the optical modes are 8Ag + 5B1g + 3B2g + 8B3g, seen in Raman spectra alone; 7B1u + 7B2u + 4B3u, seen in infrared spectra alone; and 3Au, seen in neither.", "Only a few kinds of bond are examined in naming a mode's motion, so it may also stretch others.", "The lines are at their harmonic, transverse frequencies. Stability away from Γ wasn't calculated. Intensities are areas, averaged over directions and for a mole of the formula as it's written. A relative one has the largest as 100, and is null where symmetry forbids the line. Brackets give the direction of the field that is absorbed. Only the main shares of the kinetic energy are given.", "The remaining notes are on the crystal's structure and ground state.", "r²SCAN puts Cu's and Ag's filled d levels too high, so such a compound's gap is typically 0.6 to 1.1 eV too narrow, and can close."], "caution": "Some of these results are doubtful; see the notes after them.", "values": {"infrared_active_lines": 18, "strongest_line_cm-1": 84, "its_intensity_km_per_mol": 287, "total_intensity_km_per_mol": 1160, "highest_polar_longitudinal_frequency_cm-1": 196, "lines": [{"frequency_cm-1": 13, "symmetry": "B1u (∥ c)", "relative_intensity": 23, "raman_active": false, "kinetic_energy": "Ag 67%, Se 29%"}, {"frequency_cm-1": 22, "symmetry": "Au", "relative_intensity": null, "raman_active": false, "kinetic_energy": "Ag 88%"}, {"frequency_cm-1": 25, "symmetry": "B2g", "relative_intensity": null, "raman_active": true, "kinetic_energy": "Ag 89%"}, {"frequency_cm-1": 30, "symmetry": "B1u (∥ c)", "relative_intensity": 5, "raman_active": false, "kinetic_energy": "Ag 85%"}, {"frequency_cm-1": 31, "symmetry": "B1g", "relative_intensity": null, "raman_active": true, "kinetic_energy": "Ag 74%, Se 18%"}, {"frequency_cm-1": 36, "symmetry": "B1u (∥ c)", "relative_intensity": 0, "raman_active": false, "kinetic_energy": "Ag 63%, Se 24%"}, {"frequency_cm-1": 38, "symmetry": "B3g", "relative_intensity": null, "raman_active": true, "kinetic_energy": "Ag 43%, Se 39%, Ba 18%"}, {"frequency_cm-1": 39, "symmetry": "B2u (∥ b)", "relative_intensity": 3, "raman_active": false, "kinetic_energy": "Ag 84%, Se 15%"}, {"frequency_cm-1": 44, "symmetry": "Ag", "relative_intensity": null, "raman_active": true, "kinetic_energy": "Ag 42%, Se 35%, Ba 23%"}, {"frequency_cm-1": 44, "symmetry": "B1g", "relative_intensity": null, "raman_active": true, "kinetic_energy": "Ag 45%, Se 30%, Ba 25%"}, {"frequency_cm-1": 46, "symmetry": "B3g", "relative_intensity": null, "raman_active": true, "kinetic_energy": "Ag 76%, Se 23%"}, {"frequency_cm-1": 54, "symmetry": "B3u (∥ a)", "relative_intensity": 4, "raman_active": false, "kinetic_energy": "Ag 61%, Ba 31%"}, {"frequency_cm-1": 59, "symmetry": "B3g", "relative_intensity": null, "raman_active": true, "kinetic_energy": "Ag 63%, Ba 22%, Se 15%"}, {"frequency_cm-1": 61, "symmetry": "Ag", "relative_intensity": null, "raman_active": true, "kinetic_energy": "Ag 57%, Ba 40%"}, {"frequency_cm-1": 64, "symmetry": "B2g", "relative_intensity": null, "raman_active": true, "kinetic_energy": "Ag 75%, Se 25%"}, {"frequency_cm-1": 65, "symmetry": "B3u (∥ a)", "relative_intensity": 17, "raman_active": false, "kinetic_energy": "Se 61%, Ag 29%", "motion": "stretches Ag–Se"}, {"frequency_cm-1": 65, "symmetry": "Au", "relative_intensity": null, "raman_active": false, "kinetic_energy": "Ag 71%, Se 29%"}, {"frequency_cm-1": 67, "symmetry": "Ag", "relative_intensity": null, "raman_active": true, "kinetic_energy": "Ag 64%, Ba 20%, Se 16%"}, {"frequency_cm-1": 73, "symmetry": "B1u (∥ c)", "relative_intensity": 42, "raman_active": false, "kinetic_energy": "Ba 63%, Ag 24%"}, {"frequency_cm-1": 73, "symmetry": "B1g", "relative_intensity": null, "raman_active": true, "kinetic_energy": "Ba 63%, Ag 28%"}, {"frequency_cm-1": 73, "symmetry": "B2u (∥ b)", "relative_intensity": 11, "raman_active": false, "kinetic_energy": "Ba 61%, Se 22%, Ag 17%"}, {"frequency_cm-1": 78, "symmetry": "B3g", "relative_intensity": null, "raman_active": true, "kinetic_energy": "Ba 45%, Se 42%"}, {"frequency_cm-1": 83, "symmetry": "B1g", "relative_intensity": null, "raman_active": true, "kinetic_energy": "Se 80%, Ag 17%", "motion": "stretches Ag–Se"}, {"frequency_cm-1": 84, "symmetry": "B3u (∥ a)", "relative_intensity": 100, "raman_active": false, "kinetic_energy": "Se 43%, Ba 41%, Ag 16%", "motion": "stretches Ag–Se"}, {"frequency_cm-1": 87, "symmetry": "B3g", "relative_intensity": null, "raman_active": true, "kinetic_energy": "Ag 78%"}, {"frequency_cm-1": 90, "symmetry": "B2u (∥ b)", "relative_intensity": 4, "raman_active": false, "kinetic_energy": "Ag 72%, Se 17%"}, {"frequency_cm-1": 94, "symmetry": "B1u (∥ c)", "relative_intensity": 55, "raman_active": false, "kinetic_energy": "Ag 61%, Se 37%"}, {"frequency_cm-1": 95, "symmetry": "B2u (∥ b)", "relative_intensity": 30, "raman_active": false, "kinetic_energy": "Se 65%, Ag 27%"}, {"frequency_cm-1": 97, "symmetry": "Ag", "relative_intensity": null, "raman_active": true, "kinetic_energy": "Ag 51%, Se 48%"}, {"frequency_cm-1": 98, "symmetry": "Ag", "relative_intensity": null, "raman_active": true, "kinetic_energy": "Se 44%, Ag 42%"}, {"frequency_cm-1": 109, "symmetry": "B3g", "relative_intensity": null, "raman_active": true, "kinetic_energy": "Ag 86%"}, {"frequency_cm-1": 109, "symmetry": "B2u (∥ b)", "relative_intensity": 3, "raman_active": false, "kinetic_energy": "Ag 63%, Se 35%"}, {"frequency_cm-1": 115, "symmetry": "Ag", "relative_intensity": null, "raman_active": true, "kinetic_energy": "Se 71%, Ag 28%"}, {"frequency_cm-1": 127, "symmetry": "B2u (∥ b)", "relative_intensity": 0, "raman_active": false, "kinetic_energy": "Se 50%, Ag 49%"}, {"frequency_cm-1": 141, "symmetry": "Ag", "relative_intensity": null, "raman_active": true, "kinetic_energy": "Ag 80%, Se 20%"}, {"frequency_cm-1": 151, "symmetry": "B1u (∥ c)", "relative_intensity": 13, "raman_active": false, "kinetic_energy": "Se 67%, Ag 33%", "motion": "stretches Ag–Se"}, {"frequency_cm-1": 160, "symmetry": "B2u (∥ b)", "relative_intensity": 41, "raman_active": false, "kinetic_energy": "Se 66%, Ag 34%", "motion": "stretches Ag–Se"}, {"frequency_cm-1": 160, "symmetry": "B1u (∥ c)", "relative_intensity": 7, "raman_active": false, "kinetic_energy": "Se 86%", "motion": "stretches Ag–Se"}, {"frequency_cm-1": 165, "symmetry": "B3g", "relative_intensity": null, "raman_active": true, "kinetic_energy": "Se 83%, Ag 17%", "motion": "stretches Ag–Se"}, {"frequency_cm-1": 166, "symmetry": "B3g", "relative_intensity": null, "raman_active": true, "kinetic_energy": "Se 74%, Ag 23%", "motion": "stretches Ag–Se"}, {"frequency_cm-1": 176, "symmetry": "Ag", "relative_intensity": null, "raman_active": true, "kinetic_energy": "Se 63%, Ag 37%", "motion": "stretches Ag–Se"}, {"frequency_cm-1": 183, "symmetry": "Au", "relative_intensity": null, "raman_active": false, "kinetic_energy": "Se 59%, Ag 41%", "motion": "stretches Ag–Se"}, {"frequency_cm-1": 184, "symmetry": "B2g", "relative_intensity": null, "raman_active": true, "kinetic_energy": "Se 64%, Ag 36%", "motion": "stretches Ag–Se"}, {"frequency_cm-1": 184, "symmetry": "B1g", "relative_intensity": null, "raman_active": true, "kinetic_energy": "Se 64%, Ag 36%", "motion": "stretches Ag–Se"}, {"frequency_cm-1": 184, "symmetry": "B3u (∥ a)", "relative_intensity": 44, "raman_active": false, "kinetic_energy": "Se 59%, Ag 41%", "motion": "stretches Ag–Se"}]}, "structure": {"cell": {"a": 4.488, "b": 15.261, "c": 11.316}, "sites": [["Ag", "8f", 0, -0.0016, 0.1264], ["Ag", "8f", 0, 0.4035, 0.01], ["Ba", "4c", 0, 0.754, 0.25], ["Se", "4c", 0, 0.4244, 0.25], ["Se", "8f", 0, 0.1638, 0.0625]], "relaxed_in": "r²SCAN", "starting_structure": "a calculated one, made by putting other elements into a structure from the Materials Project or the Crystallography Open Database and relaxing it with the learned potential PET-OMat"}, "ground_state": {"method": "r²SCAN", "program": "dft", "energy_above_hull_meV_per_atom": 13, "magnetic_order": "none"}, "notes_on_the_results": {"notes": ["The Born charges, as means over directions and each element's atoms, are 1.17 for Ag, 3.08 for Ba and −2.59 for Se. A line's dipole needn't follow from the mean Born charges, since their principal values run from 0.51 to 1.52 for Ag and from −3.78 to −1.79 for Se.", "The polar mode at 13 cm⁻¹ is so soft that a small error in the forces would move it far.", "The lowest vibration at Γ, at 13 cm⁻¹, is too near zero to tell whether the crystal would distort."]}, "run_times": {"this_property": ["r²SCAN DFPT Γ-point phonons, permittivity and Born charges with their ground state (16 atoms, 120 k-points, further k-points of its own for the field's response): 5.8 min on 16 vCPUs (Intel Xeon).", "r²SCAN DFPT Γ-point phonons with their ground state (16 atoms, 432 k-points): 16 min on 16 vCPUs (Intel Xeon).", "Together these used 5.7 vCPU-hours."]}}